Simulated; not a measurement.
{"formula": "Ti4Au3Sn2", "space_group": "C2/m", "property": "plasma frequency and Fermi velocity", "method": {"name": "r²SCAN", "program": "The DFT code and BoltzTraP2 26.3.1", "known_error": "In our tests on 28 metals, its plasma frequencies missed the measured ones by 13% in the median and were mostly too high, most of all in the magnets Fe and FeSn, at 1.7 and 2.6 times the measured."}, "notes": ["BoltzTraP2 interpolated the bands from 513 irreducible k-points. The sums over the Fermi surface are at 300 K, without spin–orbit coupling. The plasma frequency is Drude's, unscreened. All electrons are taken to have one mean free path λ, which isn't calculated. Correlations that make electrons heavier are left out.", "These are the figures of the magnetic order that is given, and can change much with that order.", "The remaining notes are on the crystal's structure and ground state.", "r²SCAN can give a metal moments that are too large, or that the real one lacks, and can choose the wrong order."], "structure": {"cell": {"a": 9.275, "b": 4.095, "c": 9.024, "beta": 109.33}, "sites": [["Ti", "4i", 0.0059, 0, 0.3389], ["Ti", "4i", 0.3349, 0, 0.112], ["Au", "2a", 0, 0, 0], ["Au", "4i", 0.3377, 0, 0.4336], ["Sn", "4i", 0.334, 0, 0.7794]], "relaxed_in": "r²SCAN", "starting_structure": "a calculated one from the Alexandria database"}, "values": {"plasma_frequency_eV": 1.69, "rms_fermi_velocity_1e5_m_per_s": 2.5, "resistivity_times_mean_free_path_1e-16_ohm_m2": 46.5, "lowest_plasma_frequency_eV": 1.02, "highest_plasma_frequency_eV": 2.34, "resistivity_times_mean_free_path_along_best_axis_1e-16_ohm_m2": 26.4, "resistivity_times_mean_free_path_along_worst_axis_1e-16_ohm_m2": 102}, "ground_state": {"method": "r²SCAN", "program": "dft", "energy_above_hull_meV_per_atom": 48, "magnetic_order": "antiferromagnetic"}, "notes_on_the_results": {"notes": ["The plasma frequency is 2.34 eV along b, 1.43 at 8° from c and 1.02 at 8° from the normal to the bc plane, with a root mean square of 1.69. On their own k-mesh, these sums have 0.31 states per eV and atom at the Fermi level.", "The resistivity times λ is 26.4 × 10⁻¹⁶ Ω m² along b, 59.0 at 9° from the normal to the ab plane and 102 at 9° from a, with a harmonic mean of 46.5."]}, "run_times": {"this_property": ["r²SCAN single point with band energies, 5 runs (18 atoms, 288 k-points, spin-polarised): from 77 s (bands at 69 k-points) to 2.5 min (bands at 513 k-points) on 16 vCPUs (AMD EPYC), summing to 10 min.", "BoltzTraP2, band interpolation and Boltzmann transport, 3 runs (18 atoms, 20 bands): from 4 s (69 irreducible k-points) to 6 s (513 irreducible k-points) on 4 vCPUs (AMD EPYC), summing to 15 s.", "Together these used 2.7 vCPU-hours."]}}